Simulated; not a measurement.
{"formula": "Na3AlP2", "space_group": "Ibam", "property": "lattice thermal conductivity", "of": {"temperature_K": 600}, "method": {"name": "the phonons' Boltzmann equation with three-phonon, four-phonon and isotope scattering, and wave-like tunnelling between branches, on forces from r²SCAN", "program": "The DFT code, phono3py 4.13 and FourPhonon 1.3, with our own scripts for the force constants", "known_error": "In our tests near 300 K, some in PBEsol, crystals that were too anharmonic for this method or had imaginary modes came out at 0.3 to 4 times the measured value."}, "notes": ["An element's sites are numbered in the order in which the structure lists them.", "Wavevectors q are in the reciprocal axes of the conventional cell.", "The remaining notes are on the crystal's structure and ground state.", "The gap in r²SCAN is typically 20 to 30% too narrow, by our tests."], "caution": "Some of these results are doubtful; see the notes after them.", "values": {"conductivity_W_per_m_K": null}, "structure": {"cell": {"a": 6.758, "b": 13.198, "c": 6.003}, "sites": [["Na", "4a", 0, 0, 0.25], ["Na", "8j", 0.1881, 0.3091, 0], ["Al", "4b", 0.5, 0, 0.25], ["P", "8j", 0.1975, 0.6013, 0]], "relaxed_in": "r²SCAN", "starting_structure": "a measured one from the Crystallography Open Database"}, "ground_state": {"method": "r²SCAN", "program": "dft", "energy_above_hull_meV_per_atom": 0, "magnetic_order": "none"}, "notes_on_the_results": {"notes": ["The conductivity isn't settled, since in displacements as large as thermal motion's at 600 K the cubic forces are 31.2% of the harmonic ones, and we trust force constants of the lattice at rest only up to 30%. The fitted force constants give no imaginary phonon.", "Its phonons' widths are on average 11.1% of their frequencies, where we trust this perturbation theory only up to 8%. Without four-phonon scattering, whose calculated rates are unsure once they are so high, the mean width would be 6.6%. The solution itself came to 0.92 W/(m K), as a mean over directions. That and the figures below may be far off, and count as no values. In our tests, crystals that were too anharmonic mostly came out at 0.4 to 0.9 times their measured conductivities, but CuI at 4 times. The force constants were fitted to the forces in 118 randomly displaced supercells, with Born charges found by perturbation theory with r²SCAN.", "By direction, the solution came to 0.81 W/(m K) along a, 0.82 along b and 1.12 along c.", "The heat capacity is 1.81 MJ/(m³ K). In displacements as large as classical thermal motion's, the cubic forces are 31% of the harmonic ones. The strongest bonds set that figure, which says little of a loosely held atom. Over all the modes, most of which carry little heat, the phonons' widths are on average 11.1% of their frequencies, and would be 6.6% without four-phonon scattering. Four-phonon collisions make 29% of the scattering of those that carry the heat.", "Half of the heat is carried by phonons below 75 cm⁻¹, and nine tenths below 305, in a spectrum that reaches 425. Half is carried by free paths of over 1.5 nm, in modes that hold 2.9% of the heat capacity. Half is carried by phonons that are faster than 2.3 km/s, and half by those that live longer than 0.68 ps. These medians follow whichever modes still carry the heat, so more scattering can raise them.", "By frequency, in steps of 50 cm⁻¹ from zero, the shares of the heat are 38, 19, 10, 11, 8, 3, 3 and 6%, with 1% above 400. By branch, counted from the lowest at each wavevector, the first 6 carry 18, 17, 14, 1, 3 and 3%, and the other 30 together 43%.", "These are the 8 modes with the largest shares of the heat on this mesh of 810 wavevectors, each with its number of equivalent wavevectors, its frequency, speed and lifetime, and their joint share: branch 3 at q = (0, 1/5, 0), ×2, 28 cm⁻¹, 5.5 km/s, 12 ps, 4.0%; branch 3 at q = (1/9, 0, 0), ×2, 23 cm⁻¹, 4.2 km/s, 9.6 ps, 2.2%; branch 1 at q = (1/9, 0, 0), ×2, 19 cm⁻¹, 3.3 km/s, 16 ps, 2.2%; branch 1 at q = (1/9, 1/5, 0), ×4, 18 cm⁻¹, 2.5 km/s, 15 ps, 1.9%; branch 2 at q = (0, 1/5, 1/9), ×4, 27 cm⁻¹, 3.3 km/s, 7.1 ps, 1.8%; branch 2 at q = (0, 0, 1/9), ×2, 21 cm⁻¹, 3.3 km/s, 11 ps, 1.8%; branch 2 at q = (0, 1/5, 0), ×2, 18 cm⁻¹, 3.5 km/s, 12 ps, 1.7%; branch 3 at q = (1/9, 1/5, 0), ×4, 40 cm⁻¹, 5.1 km/s, 2.5 ps, 1.4%. The modes nearest Γ also stand for the longer waves that the mesh misses, so their shares, and those of the lowest frequencies, depend on the mesh. The four-phonon rates are sampled at random, so the lifetime and share of a mode that is scattered mostly that way can be far off.", "It would be 31% higher without four-phonon scattering, the same with one isotope of each element, and the same by relaxation times, which treat every collision as resisting the flow. Tunnelling between modes gives 43% of it, or 0.39 W/(m K), which is left out of the shares of the heat above. Our own correction for the longest sound waves, which phono3py's mesh samples poorly, gives 6% of the conductivity. In grains of 100 nm, whose walls scatter every phonon, it is 0.87 W/(m K), or 95% as much. That includes 0.39 W/(m K) of tunnelling, which was calculated again with the walls' scattering added to the modes' widths. Of the heat in those grains, tunnelling aside, half is carried below 86 cm⁻¹ and nine tenths below 332, and the lowest three branches carry 46%. With tunnelling, the conductivity within such a grain is 0.76 W/(m K) along a, 0.76 along b and 1.09 along c. Tunnelling isn't calculated again for the mean values without four-phonon scattering and with one isotope of each element, but is held at 0.39 W/(m K).", "By the fitted force constants, the lowest optical mode at Γ is 69 cm⁻¹, moving the atoms mostly along c, with 78% of its kinetic energy on Na (71% on Na2) and 17% on P; and the lowest mode of the waves that double the cell, at q = (1/2, 1/2, 0), is 45 cm⁻¹, with 77% of its kinetic energy on Na (49% on Na2 and 29% on Na1) and 23% on P. A mode can be low because its atoms are heavy, so these shares needn't show which atom is held most loosely.", "At 600 K its phonons are strongly damped. Heat then also shifts their frequencies, which is left out, and can change the value by a third or more.", "A separate calculation of its harmonic spectrum, by frozen waves, found no imaginary mode at its own wavevectors."]}, "run_times": {"this_property": ["Drawing of randomly displaced supercells: 2 s on 4 vCPUs (AMD EPYC).", "r²SCAN single point, 94 runs: from 6 s (60 atoms, 4 k-points) to 17 s (60 atoms, 2×2×2 k-mesh) on 16 vCPUs, summing to 14 min.", "r²SCAN single point, 28 runs: from 13 s to 21 s (both of those: 36 atoms, 2×2×2 k-mesh) on 4 vCPUs, summing to 7.5 min.", "r²SCAN DFPT permittivity and Born charges with their ground state (12 atoms, 48 k-points, further k-points of its own for the field's response): 11 s on 16 vCPUs (AMD EPYC).", "phono3py and FourPhonon, phonon Boltzmann transport with three-phonon scattering and randomly sampled four-phonon processes, after a fit of force constants to given forces (12 atoms, 810 three-phonon q-points): 3.2 min on 16 vCPUs (AMD EPYC).", "Together these used 5.2 vCPU-hours."]}}